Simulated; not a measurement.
{"formula": "MgPuO4", "space_group": "P2_1/c", "property": "orbital make-up of the electronic states", "method": {"name": "r²SCAN+U (U = 1 eV on Pu), with Löwdin's projections of the states", "program": "dft", "known_error": "We haven't tested it with a U on an f shell, and without a U another choice of orbitals often changes a share by 10 to 60% of itself, and typically moves a centre by 0.1 eV, or by 0.3 for an early metal's d and 0.7 for a metal's p."}, "notes": ["The DFT code projects the states on free atoms' orbitals, made orthogonal by Löwdin's method, and our own script averages over energy, so counts and shares are approximate.", "A shell's centre is the mean energy of the middle 80% of its filled states, over all its element's atoms, and its marks are the means around their 10% and 90% points. Its count includes its share of the bonds, so a formally empty shell has one too.", "What a shell has below the lowest energy that is counted, as in the 2s bands of N, O and F, is left out, so its count can be short.", "Energies are from the valence-band top, and states are counted down to −12 eV. A shell may have gaps between its marks, so its centre is a mean and needn't be a level. Weight in a distant band can pull a mark far out, and the centre too.", "The U lowers the filled states of the shell that it acts on and raises the empty ones, so these figures depend on its size.", "In reality the 5f states of Pu are much changed by spin–orbit coupling and by correlation, which are left out, so their figures are only a rough guide.", "The shares of the highest filled and the lowest empty state are means over any states that are degenerate with them. Those within 0.3 eV can differ, since a flatter band nearby can outweigh that state.", "The rest of the states lies in shells that aren't named, such as most elements' outer s, or in no orbital, as between the atoms. Most metals' empty p shells aren't projected on, so their neighbours' counts and shares take in part of that weight.", "The d shell of Pu is wide enough to take in part of the neighbours' states, so its weight in the filled states can be too high.", "The remaining notes are on the crystal's structure and ground state.", "r²SCAN+U can choose the wrong magnetic order, or give one to a crystal that really has none."], "caution": "The crystal's structure or ground state is in some doubt; see the notes after the results.", "structure": {"cell": {"a": 5.695, "b": 4.96, "c": 6.047, "beta": 115.31}, "sites": [["Mg", "2a", 0, 0, 0], ["Pu", "2d", 0.5, 0, 0.5], ["O", "4e", 0.1792, 0.1899, 0.3611], ["O", "4e", 0.3348, 0.6998, 0.6613]], "relaxed_in": "r²SCAN+U (U = 1 eV on Pu)", "starting_structure": "a guess, made by putting other elements into another crystal's structure, and relaxing or resizing it with learned potentials"}, "values": {"filled_shells": {"Pu 6d": {"electrons_per_atom": 1.5, "centre_eV": -3.85, "lower_mark_eV": -5.0, "upper_mark_eV": -2.2}, "Pu 5f": {"electrons_per_atom": 4.7, "centre_eV": -2.02, "lower_mark_eV": -3.6, "upper_mark_eV": -0.5}, "O 2p": {"electrons_per_atom": 4.7, "centre_eV": -2.77, "lower_mark_eV": -4.5, "upper_mark_eV": -1.1}}, "shares_within_0.3_eV_of_the_valence_band_top_percent": {"Pu 5f": 54, "O 2p": 43, "Pu 6d": 1, "the rest": 3}, "shares_within_0.3_eV_of_the_conduction_band_bottom_percent": {"Pu 5f": 84, "O 2p": 12, "the rest": 3}, "shares_of_the_highest_filled_state_percent": {"Pu 5f": 51, "O 2p": 46, "the rest": 3}, "shares_of_the_lowest_empty_state_percent": {"Pu 5f": 93, "O 2p": 4, "the rest": 3}, "other_spins_edge_below_the_valence_band_top_eV": 0.56, "other_spins_edge_above_the_conduction_band_bottom_eV": 0.88, "top_and_bottom_have_opposite_spins": false}, "ground_state": {"method": "r²SCAN+U", "program": "dft", "energy_above_hull_meV_per_atom": 85, "magnetic_order": "ferromagnetic", "kind_of_order_is_decided_in_this_method": false}, "notes_on_the_results": {"notes": ["The remaining notes are on the crystal's structure and ground state.", "The ground state's moments on plutonium are the spins alone, without the orbital moments that spin–orbit coupling brings. The real moments on plutonium, and their order, may be quite different, or they may vanish.", "The magnetic order is undecided, since the lowest states are too close to rank with confidence.", "The gap depends on the order: in r²SCAN+U and on the same k-points, another state, with opposed spins and no net moment, has a gap that is 0.10 eV wider.", "The electrons with a U may settle in several states, and this is the lowest that a search found in this cell."]}, "run_times": {"this_property": ["r²SCAN+U single point with density of states (12 atoms, 5×5×5 k-mesh, 1,210-point k-mesh for the density of states, spin-polarised): 79 s on 16 vCPUs (Intel Xeon)."]}}